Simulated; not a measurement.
{"material": "amorphous La₀.₇Si₀.₃O₁.₆₅ on monolayer MoS₂", "family": "amorphous insulators on monolayer channels", "design": {"channel": "MoS2", "host": "La", "guest": "Si", "share": 0.3, "nitrogen": 0}, "what": "one periodic stack of amorphous La₀.₇Si₀.₃O₁.₆₅ and monolayer MoS₂, with two interfaces", "formula": "La28Mo12H8O70S24Si12", "method": "A stack is periodic, with one perfect trigonal prismatic sheet of 12 formula units between the two faces of a film of the insulator. The film was melted and quenched alone by the learned potential PET-MAD, with every mass set to 25 u, and four hydrogens on each face, which extra anions balance (two H₂O in an oxide). Restraints kept it within 21 Å, the anions apart, and each hydrogen on an anion near its face. That potential, with D3's dispersion, laid the sheet on the film and set the stack's height. Then r²SCAN+rVV10 relaxed its atoms for up to about eight steps at Γ, and r²SCAN at one other k-point lined up the sheet and the film's middle by the potentials at their atoms. The insulator's edges are medians over 6 cells of the glass alone, which PET-MAD quenched and r²SCAN relaxed. They are from PBE0 with 1/ε∞ of exact exchange, in one snapshot of PET-MAD's zero-point and 300 K vibrations. The sheet is cut from the 2H crystal, as r²SCAN+rVV10 relaxes that. Its edges are the free sheet's in HSE06, each moved as spin–orbit coupling moves r²SCAN's. The code is our DFT code, but for the crystal, the spin–orbit shifts and the glass's ε∞, which are VASP's.", "check_against_measurements": {"summary": "This method failed its check, against 20 barriers for holes by photoemission on MoS₂ and WS₂ of one or more layers. A change of insulator was 1.31 eV off (root mean square), where 0.5 was allowed and predicting no change gives 1.28. The values were 1.0 eV off, and the worst, one each of TiO₂ and ZnO, 2.5 eV. Three changes of channel on silica were 0.95 eV off, against 0.57. Six conduction edges by internal photoemission were from 0.4 eV too low to 1.4 eV too high. These figures are from before hydrogen was tethered to the anions in the melt. The channel's gap, which the barrier for electrons subtracts, is unchecked, as are the density, the permittivity and the bonds.", "properties": {}}, "caveats": ["The barriers rest on the dipoles of the film's faces, which the potential and the assumed amount of hydrogen set, and the standard errors leave that out. The potential feels no long-range field, and nothing keeps a film unpolarised. So a stack's barriers are for the film's middle, between faces whose own can differ by 2 eV. An insulator that is grown on a sheet may meet it quite differently, and its screening of the sheet's gap isn't included.", "A stack has a gap if r²SCAN gives it over 0.3 eV at its one k-point. The others are averaged in, and the mean is unsound if they are the majority.", "By our own rule, a cell is partly crystallised if its cations' strongest Bragg peak is over half a perfect crystal's. Glassy ones have 0.15 to 0.4 of it, and some lie between.", "The hybrid's gaps of these glasses can miss those of real films by about 2 eV either way. Silica's is 9.9 eV against a measured 8.9 (Afanas'ev and Stesmans, 2000).", "The quick quench leaves defects in some films, such as molecules of water, or silicon with under four anions."], "this_stack": {"electron_barrier_ev": 4.014, "hole_barrier_ev": -0.069, "r2scan_gap_at_one_k_point_ev": 0.897}, "mean_of_all_stacks": {"electron_barrier_ev": 3.73, "hole_barrier_ev": 0.213, "percent_with_a_gap": 93.75}, "partly_crystallised": false, "strongest_bragg_peak_of_the_cations": 0.235, "closest_pair_across_without_hydrogen": {"atoms": "S–O", "angstrom": 2.81}, "hydrogens_on_no_anion": 0, "oxygens_with_two_or_more_hydrogens": 0, "silicons_with_under_four_anions": 0, "quench_ps": 14.7, "structure_from_learned_potential": {"lattice_angstrom": [[11.0, 0.0, 0.0], [-5.5, 9.526, 0.0], [0.0, 0.0, 24.937]], "sites_fractional": [["Mo", 0.1671, 0.6778, 0.0591], ["S", 0.8302, 0.3428, 0.9977], ["S", 0.8321, 0.3475, 0.1218], ["Mo", 0.3318, 0.0129, 0.06], ["S", 0.9996, 0.6791, 0.9965], ["S", 0.9991, 0.679, 0.1181], ["Mo", 0.1654, 0.1793, 0.0593], ["S", 0.8309, 0.8471, 0.9969], ["S", 0.8328, 0.8446, 0.122], ["Mo", 0.3308, 0.5119, 0.0593], ["S", 0.9961, 0.1766, 0.9982], ["S", 0.9996, 0.1802, 0.1227], ["Mo", 0.4974, 0.8463, 0.0623], ["S", 0.1645, 0.5112, 0.9964], ["S", 0.1652, 0.5117, 0.1222], ["Mo", 0.4982, 0.3453, 0.0589], ["S", 0.1665, 0.0139, 0.9964], ["S", 0.1637, 0.0126, 0.1214], ["Mo", 0.6657, 0.6793, 0.0595], ["S", 0.3315, 0.3457, 0.9964], ["S", 0.3322, 0.3457, 0.1211], ["Mo", 0.8311, 0.0117, 0.0608], ["S", 0.4987, 0.6833, 0.999], ["S", 0.4982, 0.6768, 0.1226], ["Mo", 0.6628, 0.1788, 0.0612], ["S", 0.3343, 0.8458, 0.9989], ["S", 0.3285, 0.845, 0.1231], ["Mo", 0.8295, 0.5106, 0.0582], ["S", 0.4992, 0.1783, 0.9972], ["S", 0.4967, 0.1806, 0.123], ["Mo", 0.9989, 0.8477, 0.0581], ["S", 0.6639, 0.5127, 0.9964], ["S", 0.665, 0.5118, 0.1211], ["Mo", 0.9988, 0.3455, 0.0598], ["S", 0.662, 0.0119, 0.0003], ["S", 0.6661, 0.014, 0.124], ["O", 0.5937, 0.5655, 0.5899], ["La", 0.6835, 0.7075, 0.4897], ["La", 0.3062, 0.0258, 0.6295], ["Si", 0.9213, 0.838, 0.5949], ["O", 0.4416, 0.4586, 0.481], ["Si", 0.1619, 0.5283, 0.428], ["O", 0.6241, 0.1834, 0.5454], ["O", 0.6735, 0.7875, 0.7014], ["La", 0.0769, 0.6965, 0.8653], ["O", 0.0077, 0.0294, 0.7564], ["O", 0.6127, 0.6545, 0.387], ["O", 0.038, 0.5687, 0.4221], ["O", 0.3234, 0.8871, 0.8753], ["La", 0.959, 0.1468, 0.5902], ["Si", 0.1748, 0.1452, 0.7589], ["O", 0.558, 0.0296, 0.4605], ["La", 0.3906, 0.4064, 0.8322], ["O", 0.7921, 0.6784, 0.765], ["O", 0.6287, 0.1051, 0.359], ["O", 0.0362, 0.1537, 0.2823], ["O", 0.0592, 0.0785, 0.5094], ["O", 0.2933, 0.6517, 0.4594], ["La", 0.058, 0.4015, 0.7812], ["O", 0.7587, 0.0731, 0.6508], ["O", 0.2257, 0.1443, 0.8206], ["La", 0.5299, 0.8239, 0.873], ["Si", 0.2515, 0.7656, 0.7321], ["O", 0.7916, 0.2806, 0.4598], ["La", 0.9458, 0.9975, 0.8534], ["O", 0.2674, 0.5783, 0.8491], ["O", 0.3647, 0.9457, 0.3829], ["O", 0.0422, 0.9599, 0.6312], ["O", 0.1788, 0.3361, 0.6145], ["Si", 0.5211, 0.9779, 0.3969], ["O", 0.5061, 0.7428, 0.5308], ["Si", 0.1045, 0.9598, 0.5057], ["La", 0.1179, 0.8081, 0.3711], ["La", 0.9558, 0.151, 0.4338], ["O", 0.7286, 0.8954, 0.3197], ["O", 0.9869, 0.8126, 0.5402], ["La", 0.7189, 0.2611, 0.6407], ["La", 0.4118, 0.4299, 0.3875], ["Si", 0.7104, 0.5485, 0.6232], ["O", 0.3684, 0.6006, 0.6317], ["O", 0.2549, 0.0876, 0.7204], ["O", 0.7956, 0.0844, 0.5143], ["O", 0.1443, 0.1934, 0.3808], ["O", 0.8591, 0.6983, 0.6339], ["La", 0.4428, 0.1464, 0.3107], ["O", 0.1758, 0.7824, 0.6773], ["La", 0.3045, 0.5119, 0.5368], ["Si", 0.9841, 0.6041, 0.2671], ["O", 0.2221, 0.5023, 0.3719], ["La", 0.538, 0.34, 0.526], ["O", 0.9285, 0.5979, 0.3273], ["O", 0.9301, 0.3475, 0.5887], ["O", 0.2206, 0.6061, 0.733], ["O", 0.7991, 0.8671, 0.5771], ["La", 0.9309, 0.5031, 0.516], ["La", 0.7884, 0.206, 0.8764], ["O", 0.5311, 0.5993, 0.8875], ["La", 0.7775, 0.3865, 0.3775], ["O", 0.7572, 0.4597, 0.5856], ["O", 0.535, 0.8401, 0.3913], ["O", 0.5911, 0.0435, 0.8331], ["O", 0.6894, 0.2984, 0.2849], ["La", 0.6902, 0.0187, 0.743], ["O", 0.514, 0.5515, 0.7601], ["O", 0.3118, 0.2865, 0.3018], ["O", 0.1033, 0.3916, 0.4687], ["La", 0.1075, 0.3905, 0.2954], ["O", 0.7396, 0.527, 0.4804], ["O", 0.6695, 0.8196, 0.8023], ["Si", 0.6956, 0.1447, 0.4975], ["La", 0.5739, 0.8199, 0.6188], ["O", 0.1777, 0.0129, 0.3176], ["La", 0.7618, 0.0956, 0.2848], ["La", 0.9981, 0.8281, 0.7188], ["O", 0.4289, 0.9202, 0.6002], ["O", 0.9156, 0.415, 0.7078], ["O", 0.8691, 0.1737, 0.7967], ["O", 0.9802, 0.4654, 0.2454], ["O", 0.2202, 0.3083, 0.7468], ["O", 0.4141, 0.8862, 0.7383], ["O", 0.5169, 0.0097, 0.2548], ["La", 0.7306, 0.4256, 0.765], ["Si", 0.6711, 0.8205, 0.3765], ["Si", 0.1577, 0.1497, 0.319], ["O", 0.5317, 0.3092, 0.3798], ["La", 0.1167, 0.5298, 0.6421], ["La", 0.4114, 0.0712, 0.7965], ["O", 0.9811, 0.8204, 0.8694], ["O", 0.916, 0.2765, 0.3479], ["O", 0.534, 0.3141, 0.8214], ["La", 0.3903, 0.4191, 0.6667], ["O", 0.0944, 0.8943, 0.4474], ["O", 0.6113, 0.1897, 0.7298], ["O", 0.7601, 0.9886, 0.8969], ["O", 0.1585, 0.7214, 0.2779], ["O", 0.6536, 0.4672, 0.6789], ["O", 0.9117, 0.4576, 0.8333], ["O", 0.7889, 0.8995, 0.4238], ["O", 0.0522, 0.2705, 0.8738], ["O", 0.1569, 0.6314, 0.5564], ["O", 0.4343, 0.2614, 0.6109], ["Si", 0.6576, 0.7042, 0.7571], ["O", 0.2555, 0.0064, 0.5339], ["O", 0.1579, 0.7917, 0.7785], ["La", 0.3485, 0.8439, 0.5157], ["O", 0.9091, 0.6724, 0.2321], ["H", 0.7317, 0.3607, 0.255], ["H", 0.4952, 0.9853, 0.2176], ["H", 0.9296, 0.6863, 0.1943], ["H", 0.2226, 0.767, 0.2487], ["H", 0.339, 0.9395, 0.9081], ["H", 0.0976, 0.3061, 0.9078], ["H", 0.6076, 0.6027, 0.9075], ["H", 0.2446, 0.5416, 0.8851]]}, "structure_after_r2scan": {"lattice_angstrom": [[11.0, 0.0, 0.0], [-5.5, 9.526, 0.0], [0.0, 0.0, 24.937]], "sites_fractional": [["Mo", 0.2044, 0.7361, 0.0634], ["S", 0.8695, 0.401, 0.0012], ["S", 0.8702, 0.4054, 0.1268], ["Mo", 0.3702, 0.0703, 0.0646], ["S", 0.0383, 0.7364, 0.0001], ["S", 0.0372, 0.7366, 0.1249], ["Mo", 0.2042, 0.2363, 0.0648], ["S", 0.8714, 0.9064, 0.0004], ["S", 0.8701, 0.9011, 0.1261], ["Mo", 0.3703, 0.5697, 0.0634], ["S", 0.0378, 0.2366, 0.0031], ["S", 0.0375, 0.2376, 0.1277], ["Mo", 0.5383, 0.9046, 0.065], ["S", 0.2027, 0.5685, 0.0009], ["S", 0.2049, 0.5703, 0.1265], ["Mo", 0.5369, 0.4037, 0.063], ["S", 0.2047, 0.071, 0.0011], ["S", 0.2021, 0.0681, 0.1269], ["Mo", 0.7043, 0.7375, 0.0622], ["S", 0.3686, 0.4016, 0.0009], ["S", 0.3716, 0.4043, 0.1265], ["Mo", 0.8704, 0.0699, 0.0648], ["S", 0.5359, 0.7388, 0.0013], ["S", 0.5382, 0.7357, 0.1262], ["Mo", 0.7035, 0.2373, 0.0654], ["S", 0.373, 0.9053, 0.0022], ["S", 0.3691, 0.9024, 0.127], ["Mo", 0.87, 0.5698, 0.0629], ["S", 0.5373, 0.2355, 0.0015], ["S", 0.536, 0.2383, 0.1271], ["Mo", 0.037, 0.9034, 0.0628], ["S", 0.704, 0.5699, 0.9999], ["S", 0.7031, 0.5707, 0.1249], ["Mo", 0.0368, 0.4037, 0.0646], ["S", 0.7047, 0.0724, 0.003], ["S", 0.705, 0.0707, 0.1282], ["O", 0.5795, 0.5458, 0.5898], ["La", 0.6698, 0.6901, 0.4857], ["La", 0.2976, 0.0073, 0.6298], ["Si", 0.9129, 0.8215, 0.5876], ["O", 0.4342, 0.4461, 0.4788], ["Si", 0.1595, 0.5224, 0.4281], ["O", 0.6115, 0.162, 0.54], ["O", 0.6957, 0.7684, 0.7054], ["La", 0.0167, 0.6835, 0.8567], ["O", 0.9921, 0.025, 0.7627], ["O", 0.6096, 0.6416, 0.3833], ["O", 0.0352, 0.5628, 0.4235], ["O", 0.269, 0.8085, 0.8819], ["La", 0.9502, 0.1292, 0.5876], ["Si", 0.1609, 0.1354, 0.7621], ["O", 0.5536, 0.0069, 0.4558], ["La", 0.401, 0.3869, 0.8366], ["O", 0.8049, 0.6693, 0.7768], ["O", 0.6295, 0.0978, 0.356], ["O", 0.0335, 0.1418, 0.2775], ["O", 0.0563, 0.0663, 0.5054], ["O", 0.2926, 0.6438, 0.4597], ["La", 0.034, 0.3684, 0.7856], ["O", 0.7457, 0.0464, 0.6506], ["O", 0.2252, 0.1357, 0.8215], ["La", 0.4877, 0.7808, 0.8705], ["Si", 0.2163, 0.7497, 0.7332], ["O", 0.7845, 0.2656, 0.4559], ["La", 0.8882, 0.9653, 0.8561], ["O", 0.2603, 0.5134, 0.8506], ["O", 0.365, 0.937, 0.3752], ["O", 0.029, 0.9473, 0.6247], ["O", 0.1738, 0.3166, 0.6122], ["Si", 0.519, 0.9653, 0.3915], ["O", 0.4946, 0.7255, 0.5335], ["Si", 0.1056, 0.9499, 0.5018], ["La", 0.1215, 0.8, 0.3662], ["La", 0.9538, 0.1396, 0.4312], ["O", 0.7322, 0.8783, 0.3142], ["O", 0.9841, 0.7999, 0.5337], ["La", 0.6997, 0.2316, 0.6362], ["La", 0.4068, 0.4162, 0.3851], ["Si", 0.7013, 0.5314, 0.6208], ["O", 0.3585, 0.5807, 0.6394], ["O", 0.2309, 0.0774, 0.718], ["O", 0.7922, 0.0727, 0.5112], ["O", 0.1436, 0.1916, 0.3755], ["O", 0.8522, 0.6824, 0.6267], ["La", 0.4447, 0.1394, 0.3066], ["O", 0.1446, 0.7609, 0.6767], ["La", 0.2935, 0.4937, 0.5368], ["Si", 0.9905, 0.5923, 0.2584], ["O", 0.2196, 0.4992, 0.3714], ["La", 0.5288, 0.3236, 0.5245], ["O", 0.9581, 0.5737, 0.3215], ["O", 0.9215, 0.3297, 0.5887], ["O", 0.1747, 0.5885, 0.742], ["O", 0.7873, 0.8466, 0.5705], ["La", 0.9246, 0.4868, 0.5158], ["La", 0.7278, 0.1819, 0.8728], ["O", 0.5367, 0.5851, 0.8937], ["La", 0.7783, 0.374, 0.3739], ["O", 0.7427, 0.4364, 0.5843], ["O", 0.5303, 0.8272, 0.381], ["O", 0.5428, 0.9963, 0.8318], ["O", 0.6972, 0.2905, 0.2798], ["La", 0.6584, 0.9884, 0.7408], ["O", 0.5265, 0.5287, 0.765], ["O", 0.3103, 0.279, 0.2965], ["O", 0.0988, 0.3821, 0.4674], ["La", 0.1098, 0.3821, 0.2958], ["O", 0.7295, 0.5123, 0.4811], ["O", 0.6582, 0.7982, 0.8047], ["Si", 0.6885, 0.1277, 0.4926], ["La", 0.5658, 0.7941, 0.6198], ["O", 0.1768, 0.0056, 0.3145], ["La", 0.7646, 0.084, 0.2828], ["La", 0.9728, 0.8282, 0.7124], ["O", 0.4296, 0.9087, 0.6033], ["O", 0.8934, 0.3784, 0.7085], ["O", 0.8164, 0.1503, 0.7976], ["O", 0.0211, 0.4766, 0.2331], ["O", 0.2102, 0.2996, 0.7499], ["O", 0.3834, 0.8589, 0.7364], ["O", 0.5283, 0.013, 0.2453], ["La", 0.7193, 0.3974, 0.7609], ["Si", 0.6688, 0.8077, 0.3715], ["Si", 0.1574, 0.1422, 0.3145], ["O", 0.5314, 0.3015, 0.3742], ["La", 0.1047, 0.5083, 0.6449], ["La", 0.387, 0.0478, 0.7917], ["O", 0.9298, 0.8022, 0.8902], ["O", 0.9139, 0.2626, 0.3454], ["O", 0.5425, 0.2786, 0.8289], ["La", 0.3798, 0.3928, 0.667], ["O", 0.1075, 0.8939, 0.4426], ["O", 0.5789, 0.1587, 0.725], ["O", 0.7024, 0.954, 0.9031], ["O", 0.1377, 0.75, 0.2581], ["O", 0.6532, 0.4619, 0.679], ["O", 0.888, 0.4375, 0.8339], ["O", 0.7811, 0.8891, 0.42], ["O", 0.9865, 0.2234, 0.8773], ["O", 0.151, 0.6127, 0.5585], ["O", 0.4363, 0.2414, 0.6131], ["Si", 0.6655, 0.6852, 0.7623], ["O", 0.2527, 0.9953, 0.5335], ["O", 0.1357, 0.8015, 0.7769], ["La", 0.3485, 0.8327, 0.5173], ["O", 0.8602, 0.6016, 0.2297], ["H", 0.7309, 0.3613, 0.252], ["H", 0.4711, 0.9219, 0.2297], ["H", 0.8818, 0.6887, 0.2128], ["H", 0.1954, 0.7788, 0.2266], ["H", 0.2915, 0.8807, 0.9083], ["H", 0.0402, 0.2591, 0.9098], ["H", 0.6366, 0.6202, 0.8992], ["H", 0.2185, 0.4916, 0.8859]]}, "definitions": "The barrier for holes is the channel's valence edge less the insulator's, and that for electrons is the insulator's conduction edge less the channel's. By our own rule, the glass's valence edge passes over one filled level for every 20 anions, which in oxides usually puts it 0.2 to 0.7 eV under the highest, and with nitrogen can put it further. Its conduction edge passes over up to as many empty levels that are spread over fewer than ten atoms.", "run_times": ["r²SCAN and HSE06 on the channel in our DFT code, 2 runs (3 to 12 atoms): 8 to 30 s each on 16 vCPUs (AMD EPYC, Intel Xeon).", "melt, quench and vibrations of the glass with PET-MAD, 6 runs (98 atoms): 1,743 to 2,119 s each on 4 vCPUs (AMD EPYC).", "r²SCAN relaxation of the glass in our DFT code, 6 runs (98 atoms): 202 to 848 s each on 16 vCPUs (AMD EPYC, Intel Xeon).", "levels of the glass in our DFT code, once with HSE06 and twice with dielectric-dependent PBE0, 6 runs (98 atoms): 207 to 514 s each on 16 vCPUs (AMD EPYC).", "melt and quench of the film with PET-MAD, 16 runs (118 atoms): 1,985 to 2,770 s each on 4 vCPUs (AMD EPYC).", "relaxation of the sheet on the film with PET-MAD and D3, 16 runs (154 atoms): 447 to 1,553 s each on 4 vCPUs (AMD EPYC).", "r²SCAN+rVV10 relaxation of the stack in our DFT code, 16 runs (154 atoms): 77 to 162 s each on 16 vCPUs (AMD EPYC, Intel Xeon)."]}